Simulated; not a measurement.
{"property": "hyperfine couplings of a paramagnetic defect, as ESR and ENDOR would see them", "host": "diamond", "formula": "C", "defect": "Be on a site of C next to an interstitial C", "symbol": "Be_C–C_i", "charge": -1, "spin_S": "1/2", "method": "Every coupling is calculated by DFT, and not measured, in the plane-wave PAW program VASP 6.6.1 (a patched build), with the tensors as in Szász, Hornos, Marsman and Gali (Phys. Rev. B 88, 075202). Each is under its method's name: the screened hybrid HSE06; DD-PBE0, an unscreened hybrid with a share of 1/ε∞ = 0.173 of exact exchange (with ε∞ from r²SCAN in our DFT code); the meta-GGA r²SCAN; or the GGA PBEsol. With less exact exchange a trapped carrier tends to spread further. The cell has 216 sites, on r²SCAN's lattice from our DFT code, with the Γ point alone, a cutoff of 400 eV and the PAW files Be_sv and C. The starting structure and the spin came from an earlier search over sites, shapes and spins, in r²SCAN and HSE06 in our DFT code. HSE06 relaxed it at that spin, aiming at forces under 0.05 eV/Å. Each method was then made self-consistent at that one structure and spin, from HSE06's orbitals. The contact term includes VASP's perturbative term for the core's polarisation at C, which VASP finds with a GGA's potential in every method. The calculation is scalar-relativistic, with no spin–orbit coupling, and so has no g shift and no orbital term. It has no vibrations either. Nuclear spins, moments and abundances are from EasySpin's table, after Stone (IAEA INDC(NDS)-0658 and 0650).", "lab_check": "For nuclei other than transition-metal guests' own, the method passed its check against 73 measured couplings of 45 centres: HSE06's median error in a coupling's size was 7%, with 65 within 30%. DD-PBE0's was 7%, r²SCAN's 10% and PBEsol's 19%. HSE06's median error in 16 measured quadrupole couplings' sizes was 8%, and 58 of 71 centres had the point group of their source's model. Signs weren't checked, and many of the measured values were read from abstracts or from others' tables. Another 8 measured centres have no finished calculation.", "known_error": "In tests in HSE06 on a few centres, the largest coupling of the atom with the most spin changed by up to 7% in a cell twice as large (5 centres, in SiC, AlN, Si₃N₄ and HfO₂), by up to 3% with a higher cutoff and finer grids (9 centres), and by under 1% when relaxed further (10). In the first two of those tests, weaker couplings changed by up to 11% and 6%. All of those were at the Γ point. For five more centres in smaller cells of InGaZnO₄, In₂O₃ and ZnO, three of them at a mean-value point, the higher cutoff and finer grids changed none by over 4%. In narrower gaps the spin reaches further, and the errors are larger: for Se⁺ in Si, in PBEsol, 512 sites on a mesh changed the nearest Si's coupling by about 20%, and a weaker one by over a factor of two. Each PAW file was tested on a few small radicals or free ions, against all-electron X2C in PySCF in the same functional, with the coupling's operator by our own code. Each isotope below has VASP's error in a for the worst test with s-like spin, and for the worst with pure p or d spin, whose a comes from polarisation alone, where there was such a test. Those errors are percentages of the all-electron HSE06 value, and a positive one lies on the side away from zero. With p or d spin, much of r²SCAN's and PBEsol's difference from HSE06 in a is this error in the core's treatment, so b and the atoms' spins compare the functionals more fairly. The field gradients weren't tested in that way. Quadrupole couplings of B, Zn, Ga, Ge and In may be somewhat off. Searching 61 defects again, with three times the random moves, found a lower state at 7 of their 183 stable charges (4%).", "definitions": "Couplings are for H = S·A·I, with the state's whole spin S, and include the sign of the isotope's magnetic moment. The isotropic part a is the contact term. The axial part b is half of the dipolar principal value of largest size, so an axial tensor has a + 2b along its axis and a − b across it. At g = 2, 28.0 MHz splits a line by 1 mT. Vzz is the electric field gradient's principal value of largest size, and η is |Vxx − Vyy|/|Vzz|. In the methods other than HSE06, b and Vzz are from the principal values whose axes lie nearest to HSE06's. An atom's spin is the net spin, in electrons, of all the space that is nearer to it than to any other atom, so a vacancy's is shared among its neighbours. The parts by angular momentum are those within its PAW sphere, which misses much of a diffuse orbital and can take in some of a neighbour's. Places are in Å from the defect's middle. They and the axes are in the Cartesian frame of the primitive cell below. A small v is a vacancy.", "notes": ["The quadrupole coupling of Be may be somewhat too large, through its PAW file.", "In r²SCAN the a of Be is a little rough. "], "structure_in_HSE06": {"in_words": "One Be lies on a 4-fold site of C, with 5 C at 1.59 to 1.82 Å. One C lies 0.73 Å from a 4-fold site of C, with 2 C at 1.25 to 1.34 Å and 1 Be at 1.59 Å. Those two atoms are 1.59 Å apart. Of the host's other atoms, these have drawn apart: C–C from 1.54 to 2.35 Å.", "atoms_as_element_x_y_z_spin": ["C -0.52 -0.30 -0.42 0.64", "Be 0.66 -0.56 0.61 0.01", "C -0.14 0.86 -0.19 -0.03", "C -1.32 -0.78 -1.38 0.00", "C 1.54 0.49 1.50 -0.01", "C 1.55 -1.47 -0.43 0.03", "C -0.38 -1.48 1.50 0.06", "C -2.17 -1.53 -0.38 0.03", "C -1.16 1.45 0.65 0.04"]}, "spin_on_all_atoms_by_element": {"HSE06": {"Be": 0.01, "C": 0.99}, "DD-PBE0": {"Be": 0.01, "C": 0.99}, "r²SCAN": {"Be": 0.01, "C": 0.99}, "PBEsol": {"Be": 0.01, "C": 0.99}}, "isotopes": {"¹³C": {"I": "1/2", "γ/2π_MHz/T": 10.708, "natural_abundance_percent": 1.07, "tests_on_radicals": {"with s-like spin": {"all_electron_a_in_HSE06_MHz": 288, "VASP's_error_percent": {"HSE06": 1, "r²SCAN": 9, "PBEsol": 5}}, "with pure p spin": {"all_electron_a_in_HSE06_MHz": 83.2, "VASP's_error_percent": {"HSE06": 5, "r²SCAN": 40, "PBEsol": 19}}, "VASP's_error_in_b_in_HSE06_percent": 3}}, "⁹Be": {"I": "3/2", "γ/2π_MHz/T": -5.983, "Q_barn": 0.0529, "natural_abundance_percent": 100.0, "tests_on_radicals": {"with s-like spin": {"all_electron_a_in_HSE06_MHz": -180, "VASP's_error_percent": {"HSE06": 0, "r²SCAN": -8, "PBEsol": 1}}, "VASP's_error_in_b_in_HSE06_percent": -4}}}, "about_the_shells": "No symmetry was imposed on the runs. The approximate point group has those of the crystal's operations that keep the nearby atoms within 0.07 Å (0.2 Å in a flexible network, if its bonds match), and the main spins and their couplings within 15%, in HSE06 or on a mesh if one was run. Spins and tensors are averaged over it, since the supercell and its k-point often have less symmetry than the defect. Where they split like nuclei by more than that, the group found is too low. A shell is the nuclei of one element that lie about as far from the defect's middle and whose principal values match within about 5% of the largest, by symmetry or by chance. Its values are their mean, and its place, neighbours and axis are those of one of them. Only the defect's own atoms, those with the most spin and the most strongly coupled are given, and none that lies nearly as close to the defect's image in the next cell. The values are for one frozen structure, whose spin can be gathered on fewer atoms than ESR finds. A real centre that hops or tunnels between like distortions shows their average, and one on another of the host's sites may differ.", "approximate_point_group": "C1", "shells": [{"nucleus": "¹³C", "count": 1, "role": "the defect's own and the one with the most spin in HSE06", "place_Å": "-0.52 -0.30 -0.42", "neighbours": "2 C at 1.25 to 1.34 Å and 1 Be at 1.59 Å", "spin_on_each_atom": {"HSE06": 0.641, "DD-PBE0": 0.622, "r²SCAN": 0.641, "PBEsol": 0.552}, "spin_in_its_sphere_in_HSE06": {"s": 0.033, "p": 0.417}, "isotropic_a_MHz": {"HSE06": 146, "DD-PBE0": 132, "r²SCAN": 189, "PBEsol": 96.0}, "core's_part_of_a_in_HSE06_MHz": -90.1, "axial_b_MHz": {"HSE06": 72.3, "DD-PBE0": 71.2, "r²SCAN": 74.3, "PBEsol": 64.2}, "principal_values_in_HSE06_MHz": [290, 81.0, 66.0], "axis_of_b_in_HSE06": "-0.69 -0.02 0.72"}, {"nucleus": "¹³C", "count": 1, "role": "the defect's own", "place_Å": "-0.14 0.86 -0.19", "from_the_nearest_atom_with_the_most_spin_Å": 1.25, "neighbours": "3 C at 1.25 to 1.45 Å and 1 Be at 1.82 Å", "spin_on_each_atom": {"HSE06": -0.034, "DD-PBE0": -0.026, "r²SCAN": -0.036, "PBEsol": -0.008}, "spin_in_its_sphere_in_HSE06": {"s": -0.005, "p": -0.042}, "isotropic_a_MHz": {"HSE06": -29.3, "DD-PBE0": -25.3, "r²SCAN": -33.4, "PBEsol": -14.8}, "core's_part_of_a_in_HSE06_MHz": 8.97, "axial_b_MHz": {"HSE06": -7.27, "DD-PBE0": -6.55, "r²SCAN": -6.78, "PBEsol": -4.87}, "principal_values_in_HSE06_MHz": [-43.9, -24.3, -19.8], "axis_of_b_in_HSE06": "0.73 -0.20 0.66"}, {"nucleus": "⁹Be", "count": 1, "role": "the defect's own", "place_Å": "0.66 -0.56 0.61", "from_the_nearest_atom_with_the_most_spin_Å": 1.59, "neighbours": "5 C at 1.59 to 1.82 Å", "spin_on_each_atom": {"HSE06": 0.01, "DD-PBE0": 0.011, "r²SCAN": 0.006, "PBEsol": 0.014}, "spin_in_its_sphere_in_HSE06": {"s": -0.002, "p": 0.001}, "isotropic_a_MHz": {"HSE06": 3.03, "DD-PBE0": 2.81, "r²SCAN": 4.52, "PBEsol": 2.09}, "axial_b_MHz": {"HSE06": -0.99, "DD-PBE0": -0.94, "r²SCAN": -0.95, "PBEsol": -0.78}, "principal_values_in_HSE06_MHz": [4.86, 3.18, 1.05], "quadrupole_coupling_eQVzz/h_MHz": {"HSE06": 1.25, "DD-PBE0": 1.24, "r²SCAN": 1.24, "PBEsol": 1.17}, "η_in_HSE06": 0.16}, {"nucleus": "¹³C", "count": 1, "place_Å": "-1.16 1.45 0.65", "from_the_nearest_atom_with_the_most_spin_Å": 2.15, "neighbours": "4 C at 1.45 to 1.58 Å", "spin_on_each_atom": {"HSE06": 0.044, "DD-PBE0": 0.043, "r²SCAN": 0.045, "PBEsol": 0.042}, "spin_in_its_sphere_in_HSE06": {"s": 0.01, "p": 0.025}, "isotropic_a_MHz": {"HSE06": 75.6, "DD-PBE0": 75.1, "r²SCAN": 80.6, "PBEsol": 74.6}, "core's_part_of_a_in_HSE06_MHz": -3.83, "axial_b_MHz": {"HSE06": 5.47, "DD-PBE0": 5.38, "r²SCAN": 5.52, "PBEsol": 4.9}, "principal_values_in_HSE06_MHz": [86.6, 70.8, 69.5], "axis_of_b_in_HSE06": "-0.43 0.80 0.43"}, {"nucleus": "¹³C", "count": 1, "place_Å": "0.69 1.43 -1.22", "from_the_nearest_atom_with_the_most_spin_Å": 2.26, "neighbours": "4 C at 1.44 to 1.57 Å", "spin_on_each_atom": {"HSE06": 0.043, "DD-PBE0": 0.042, "r²SCAN": 0.045, "PBEsol": 0.039}, "spin_in_its_sphere_in_HSE06": {"s": 0.01, "p": 0.027}, "isotropic_a_MHz": {"HSE06": 68.1, "DD-PBE0": 67.3, "r²SCAN": 73.5, "PBEsol": 66.0}, "core's_part_of_a_in_HSE06_MHz": -4.58, "axial_b_MHz": {"HSE06": 5.58, "DD-PBE0": 5.47, "r²SCAN": 5.77, "PBEsol": 4.88}, "principal_values_in_HSE06_MHz": [79.3, 63.0, 62.1], "axis_of_b_in_HSE06": "0.51 0.67 -0.53"}, {"nucleus": "¹³C", "count": 1, "place_Å": "-0.38 -1.48 1.50", "from_the_nearest_atom_with_the_most_spin_Å": 2.25, "neighbours": "3 C at 1.51 to 1.53 Å and 1 Be at 1.65 Å", "spin_on_each_atom": {"HSE06": 0.061, "DD-PBE0": 0.06, "r²SCAN": 0.059, "PBEsol": 0.06}, "spin_in_its_sphere_in_HSE06": {"s": 0.008, "p": 0.035}, "isotropic_a_MHz": {"HSE06": 56.4, "DD-PBE0": 54.1, "r²SCAN": 56.3, "PBEsol": 48.3}, "core's_part_of_a_in_HSE06_MHz": -6.49, "axial_b_MHz": {"HSE06": 6.91, "DD-PBE0": 6.8, "r²SCAN": 6.76, "PBEsol": 6.53}, "principal_values_in_HSE06_MHz": [70.3, 50.1, 49.0], "axis_of_b_in_HSE06": "-0.55 -0.53 0.65"}, {"nucleus": "¹³C", "count": 1, "place_Å": "-2.17 -1.53 -0.38", "from_the_nearest_atom_with_the_most_spin_Å": 2.05, "neighbours": "4 C at 1.48 to 1.56 Å", "spin_on_each_atom": {"HSE06": 0.035, "DD-PBE0": 0.035, "r²SCAN": 0.034, "PBEsol": 0.034}, "spin_in_its_sphere_in_HSE06": {"s": 0.007, "p": 0.013}, "isotropic_a_MHz": {"HSE06": 50.8, "DD-PBE0": 49.8, "r²SCAN": 52.7, "PBEsol": 47.3}, "core's_part_of_a_in_HSE06_MHz": -1.72, "axial_b_MHz": {"HSE06": 3.63, "DD-PBE0": 3.55, "r²SCAN": 3.54, "PBEsol": 3.23}, "principal_values_in_HSE06_MHz": [58.0, 47.5, 46.7], "axis_of_b_in_HSE06": "0.55 0.70 -0.46"}, {"nucleus": "¹³C", "count": 1, "place_Å": "-0.31 -1.52 -2.21", "from_the_nearest_atom_with_the_most_spin_Å": 2.17, "neighbours": "4 C at 1.49 to 1.56 Å", "spin_on_each_atom": {"HSE06": 0.035, "DD-PBE0": 0.034, "r²SCAN": 0.036, "PBEsol": 0.033}, "spin_in_its_sphere_in_HSE06": {"s": 0.006, "p": 0.018}, "isotropic_a_MHz": {"HSE06": 41.9, "DD-PBE0": 40.9, "r²SCAN": 45.5, "PBEsol": 38.0}, "core's_part_of_a_in_HSE06_MHz": -3.19, "axial_b_MHz": {"HSE06": 4.17, "DD-PBE0": 4.1, "r²SCAN": 4.27, "PBEsol": 3.75}, "principal_values_in_HSE06_MHz": [50.3, 38.3, 37.2], "axis_of_b_in_HSE06": "-0.55 0.63 0.55"}], "agreement_between_methods": {"about": "Each is against HSE06. The overlap is 1 − Σ|s − s′|/Σ(|s| + |s′|) over all atoms, and is 1 where their spins are the same. The counts and the mean are over the shells above that have a principal value of 5 MHz or more in HSE06, and the mean is of the changes' sizes, in the principal value whose axis lies nearest to that of HSE06's largest.", "DD-PBE0": {"overlap_of_the_atoms'_spins": 0.98, "shells_with_the_same_sign_of_a": "7 of 7", "same_strongest_shell": true, "mean_change_in_the_largest_principal_value_percent": 4}, "r²SCAN": {"overlap_of_the_atoms'_spins": 0.98, "shells_with_the_same_sign_of_a": "7 of 7", "same_strongest_shell": true, "mean_change_in_the_largest_principal_value_percent": 7}, "PBEsol": {"overlap_of_the_atoms'_spins": 0.91, "shells_with_the_same_sign_of_a": "7 of 7", "same_strongest_shell": true, "mean_change_in_the_largest_principal_value_percent": 15}}, "host_crystal": {"space_group": "Fd-3m", "primitive_cell_Å": ["0.0000 1.7799 -1.7799", "-1.7799 -1.7799 0.0000", "0.0000 1.7799 1.7799"], "supercell_matrix": [[-3, 0, 3], [-3, 0, -3], [-3, -6, -3]], "nearest_image_Å": 10.7}, "run_times": ["a rough start in PBEsol or PBEsol+U, an HSE06 relaxation, and the couplings in HSE06 and then in the three other methods, in VASP (217 atoms): 4,845 s on 16 vCPUs (Intel Xeon)."]}